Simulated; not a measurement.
{"formula": "Sc2Au7Zn12", "space_group": "P-3", "property": "plasma frequency and Fermi velocity", "method": {"name": "r²SCAN", "program": "The DFT code and BoltzTraP2 26.3.1", "known_error": "In our tests on 28 metals, its plasma frequencies missed the measured ones by 13% in the median and were mostly too high, most of all in the magnets Fe and FeSn, at 1.7 and 2.6 times the measured."}, "notes": ["BoltzTraP2 interpolated the bands from 8513 irreducible k-points. The sums over the Fermi surface are at 300 K, without spin–orbit coupling. The plasma frequency is Drude's, unscreened. All electrons are taken to have one mean free path λ, which isn't calculated. Correlations that make electrons heavier are left out."], "structure": {"cell": {"a": 11.192, "c": 3.203}, "sites": [["Sc", "2d", "1/3", "2/3", 0.251], ["Au", "1a", 0, 0, 0], ["Au", "6g", 0.1427, 0.4269, 0.7463], ["Zn", "6g", 0.0679, 0.6138, 0.7493], ["Zn", "6g", 0.0774, 0.8274, 0.2543]], "relaxed_in": "r²SCAN", "starting_structure": "a calculated one from the Alexandria database"}, "values": {"plasma_frequency_eV": 4.32, "rms_fermi_velocity_1e5_m_per_s": 5.87, "resistivity_times_mean_free_path_1e-16_ohm_m2": 16.7, "lowest_plasma_frequency_eV": 4.0, "highest_plasma_frequency_eV": 4.91, "resistivity_times_mean_free_path_along_best_axis_1e-16_ohm_m2": 13.5, "resistivity_times_mean_free_path_along_worst_axis_1e-16_ohm_m2": 19.0}, "ground_state": {"method": "r²SCAN", "program": "dft", "energy_above_hull_meV_per_atom": 39, "magnetic_order": "none"}, "notes_on_the_results": {"notes": ["The plasma frequency is 4.00 eV in the ab plane and 4.91 along c, with a root mean square of 4.32. On their own k-mesh, these sums have 0.34 states per eV and atom at the Fermi level.", "The resistivity times λ is 19.0 × 10⁻¹⁶ Ω m² in the ab plane and 13.5 along c, with a harmonic mean of 16.7."]}, "run_times": {"this_property": ["r²SCAN single point with band energies, 24 runs (21 atoms, 144 k-points): from 25 s (bands at 58 k-points) to 3.3 min (bands at 774 k-points) on 16 vCPUs (Intel Xeon), summing to 41 min.", "BoltzTraP2, band interpolation and Boltzmann transport, 5 runs (21 atoms, 10 bands): from 4 s (58 irreducible k-points) to 38 s (2,552 irreducible k-points) on 4 vCPUs (AMD EPYC), summing to 63 s.", "BoltzTraP2, band interpolation and Boltzmann transport (21 atoms, 10 bands, 8,513 irreducible k-points): 4.3 min on 32 vCPUs (AMD EPYC).", "Together these used 13 vCPU-hours."]}}